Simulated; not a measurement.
{"formula": "AuGaCl5", "space_group": "C2/c", "property": "relaxed structure and formation energy", "method": {"name": "r²SCAN+rVV10", "program": "dft", "known_error": "On layered crystals in our tests, it missed measured formation enthalpies by 0.08 eV per atom and volumes by 1.9% on average. Its competing phases and elements may have used any of our builds. Put on one zero, their energies agreed within 0.13 meV per atom in nine of ten, but about one magnetic run in fifty ended in another state."}, "notes": ["The values with spin–orbit coupling rest on a further run, with no atom moved. All the others leave it out.", "The hull is built from a list of measured and predicted phases of these elements, in the same method. Most of those were relaxed by a learned potential and then loosely by DFT, which in a few left the potential's cell as it was.", "In our tests the cohesive energies of 22 transition metals missed by 0.4 eV per atom on average, and a compound carries its elements' errors in proportion.", "A label such as Cl1 counts that element's sites, in the structure's order.", "The formation energy is relative to fcc Au, α-Ga and Cl₂ molecules.", "Our list of phases has no other structure of this formula, so none was compared."], "caution": "Some of these results are doubtful; see the notes after them.", "structure": {"cell": {"a": 8.95, "b": 9.998, "c": 9.004, "beta": 113.62}, "sites": [["Au", "4c", 0.25, 0.25, 0], ["Ga", "4e", 0, 0.1914, 0.25], ["Cl", "4e", 0, 0.7204, 0.25], ["Cl", "8f", 0.1161, 0.3495, 0.1494], ["Cl", "8f", 0.1674, 0.0798, 0.448]], "relaxed_in": "r²SCAN+rVV10", "before_relaxation": {"source": "a calculated one from the Alexandria database", "space_group": "C2/c", "cell": {"a": 9.157, "b": 11.531, "c": 9.182, "beta": 113.78}, "sites": [["Au", "4c", 0.25, 0.25, 0], ["Ga", "4e", 0, 0.1788, 0.25], ["Cl", "4e", 0, 0.7394, 0.25], ["Cl", "8f", 0.1091, 0.3224, 0.1468], ["Cl", "8f", 0.1801, 0.0829, 0.4348]]}}, "values": {"formation_energy_eV_per_atom": -0.927, "energy_above_hull_meV_per_atom": 35, "cohesive_energy_eV_per_atom": 2.84, "band_gap_eV": 0.0, "states_at_fermi_level_per_eV_per_atom": 0.06, "unenhanced_sommerfeld_coefficient_mJ_per_K2_per_mol_of_atoms": 0.14, "density_g_per_cm3": 3.99, "volume_Å3_per_atom": 26.36, "magnetic_order": "none", "formation_energy_with_spin_orbit_eV_per_atom": -0.926, "band_gap_with_spin_orbit_eV": 0.0, "states_at_fermi_level_with_spin_orbit_per_eV_per_atom": 0.06, "dimensions_of_bonding": 2, "is_polar": false, "nearest_neighbours_Å": {"Ga–Cl": 2.13, "Au–Cl": 2.35}, "neighbours": {"Au": "4 Cl (2 at 2.35 and 2 at 2.47 Å) [AuCl₄ square]", "Ga": "4 Cl (2 at 2.13 and 2 at 2.27 Å) [GaCl₄ tetrahedron, angles 92 to 117°]", "Cl1": "2 Au at 2.47 Å (166° apart)", "Cl2": "1 Ga at 2.27 Å and 1 Au at 2.35 Å (Ga–Cl–Au 111°)", "Cl3": "1 Ga at 2.13 Å"}, "shortest_distances_of_other_pairs_Å": {"Au–Ga": 3.8}, "lowest_mixture_of_other_formulas": [{"formula": "GaCl3", "space_group": "P2_1/c", "share_of_atoms": 0.571, "formation_energy_eV_per_atom": -1.366, "structure_is_by_analogy": true}, {"formula": "AuCl2", "space_group": "P-1", "share_of_atoms": 0.429, "formation_energy_eV_per_atom": -0.421, "structure_is_from": "the Materials Project"}], "energy_above_that_mixture_meV_per_atom": 35}, "notes_on_the_results": {"notes": ["DFT reaches this structure both by itself and after a learned potential has taken the relaxation's first steps. No distortion of lower symmetry was looked for, except any that an order of spins or orbitals brings, so the crystal may be unstable against one.", "The states at the Fermi level are averaged over about 0.1 eV. Its bands overlap so little that this average may be what gives it most of them, so they and the Sommerfeld coefficient are only rough.", "Through its 4 Cl, Au shares corners with 2 Au (Au–Cl–Au 166°) and 2 Ga. Through its 4 Cl, Ga shares corners with 2 Au.", "The strongest bonds, judged by their lengths, form layers, and the shortest contact between those is Cl–Cl at 3.35 Å.", "The GaCl₃ in the mixture lies 5 meV per atom below a measured form, which is in space group C2/m (COD 8103997).", "No lower state came from starting with parallel or opposed spins.", "It has no gap, as the valence and conduction bands overlap, by at least 0.03 eV.", "With spin–orbit coupling it has no gap, as the valence and conduction bands overlap by at least 0.03 eV. Without it there is none, as they overlap by at least 0.03 eV. The two overlaps come from different k-points, so a change in them needn't all be the coupling's.", "Its bands, in r²SCAN+rVV10, touch or overlap only slightly, and that functional can close a real gap."]}, "run_times": {"relaxation_and_ground_state": ["The learned potential PET-MAD, first guess at the structure, which DFT may not use (14 atoms): 12 s on 4 vCPUs (Intel Xeon).", "r²SCAN+rVV10 single point, 5 runs (14 atoms): from 19 s (63 k-points, light settings) to 36 s (30 k-points, spin-polarised) on 4 vCPUs (Intel Xeon), summing to 2.1 min.", "r²SCAN+rVV10 single point, 8 runs: from 9 s (14 atoms, 128 k-points) to 33 s (28 atoms, 32 k-points, spin-polarised, light settings) on 16 vCPUs (Intel Xeon), summing to 2.1 min.", "r²SCAN+rVV10 relaxation, 5 runs (14 atoms): from 10 s (30 k-points, 3 steps) to 31 s (240 k-points, 6 steps) on 16 vCPUs (Intel Xeon), summing to 1.7 min.", "r²SCAN+rVV10 single point with band energies, 2 runs (14 atoms, 64 k-points): 13 s (bands at 27 k-points) and 33 s (bands at 108 k-points) on 16 vCPUs (Intel Xeon).", "r²SCAN+rVV10 single point with density of states (14 atoms, 63 k-points, 504-point k-mesh for the density of states): 16 s on 16 vCPUs (Intel Xeon).", "r²SCAN+rVV10+SOC single point with density of states (14 atoms, 63 k-points, 504-point k-mesh for the density of states): 75 s on 16 vCPUs (Intel Xeon).", "r²SCAN+rVV10+SOC single point with band energies (14 atoms, 63 k-points, bands at 10 k-points): 29 s on 16 vCPUs (Intel Xeon).", "Together these used 1.9 vCPU-hours."]}}